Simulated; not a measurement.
{"subject": "A step of wet etching: the In–P bond of In(OH)₂(H₂O)–PH₂, attacked in water by water, with 3 further water molecules", "context": "The cluster is a free molecule that stands for one site of InP, with no lattice to hold it. A metal starts with at most four neighbours here, fewer than it has in many solids, and so may react far more easily than its film. Its levels include its uptake of water, which is taken to be fast, so they aren't like for like with a nonmetal's. It can take up only the case's own few waters, which it shares with any second metal, so it may still have too few. The etchant is met in rinses and every aqueous bath. Clusters and etchants are crossed systematically, so this needn't be a workable etch, and one step's rate isn't a film's etch rate.", "cluster_smiles": "[OH][In:1]([OH])(<-[OH2])[PH2:2]", "etchant_smiles": "[OH2:3]", "numbered_atoms": "1 is the centre, 2 leaves it, and 3 or an atom like it attacks. Protons on N, O, S and halogens are free to move, so the names are of the starting forms.", "total_charge": 0, "method": {"search": "A learned potential (OrbMol-v2), with a correction for the solvent that we fitted to DFT, searched at random for the complexes, intermediates and saddles, with protons passing directly or by way of the other molecules. It kept only paths on which the named etchant breaks the named bond, though a water may bind the centre too, and which leave the cluster's other bonds whole. So an attack by another of the molecules, on another bond or on a capping group may be faster. Most of that search ran on a quicker network that we taught to copy the potential, which then refined the lowest. A second search tried more of the waters on each metal, and other ways of sharing them and their protons, at the minima and saddles of the likelier paths, and a third did so again at those that then seemed to decide the barrier. DFT converged those that seemed clearly lower, and ωB97M-V chose among them. B3LYP-D4 binds each of a metal's ligands about 10 kJ/mol more weakly than ωB97M-V. That, and its liking for H₃O⁺, were then allowed for in choosing those forms, the paths and the side wells. All structures are closed shells, so no path by way of radicals, or of the solid's own electrons and holes, was searched.", "structures_and_vibrations": "B3LYP-D4 in PySCF, in a C-PCM continuum of water with SMD's radii (but at least 2 Å for metals), then converged the lowest candidates, followed each saddle downhill to both its ends by relaxations in short steps, and gave the vibrations, by differences of its forces. Its basis is def2-SVP on H to F, and def2-TZVP on heavier atoms without the main groups' f functions, with diffuse functions on N, chalcogens and halogens. Every structure, vibration and energy here is from DFT or beyond. ", "energies": "Final energies are single points by PySCF, in the def2-TZVPD basis with density fitting, in SMD's continuum of water at 25 °C, with SMD18's radii for Br and I and at least 2 Å for each metal. Elements past Kr have def2's scalar-relativistic core potentials, and there is no other relativity, no spin–orbit coupling and no counterpoise correction. The second continuum is C-PCM, with 1.2 times the van der Waals radii (1.32 Å for H, and at least 2.4 Å for metals) and no surface tensions. The values in a vacuum are on the same structures. There most ions with two or more negative charges don't bind their last electrons, which only the basis holds in. CCSD(T) is a composite estimate of its basis limit in a vacuum, with ωB97M-V's solvation energy added: Hartree–Fock in quadruple zeta, MP2's correlation extrapolated from triple and quadruple zeta (both by PySCF), and Psi4's DLPNO-CCSD(T) less its local MP2 in triple zeta, with its normal cut-offs, but for a tight one on pairs and looser ones on triples. The bases are jun-cc-pV(n+d)Z for H, B to F and Al to Cl, cc-pwCVnZ for the d block, and aug-cc-pwCVnZ less its highest diffuse shell for the heavier p block, with core potentials from Cu on. The d block's outer cores and the heavier p block's d shells are correlated, and other cores are frozen. On 14 small reactions of ours, the local approximation was 0.014 eV (0.6% of their mean size) from canonical CCSD(T) on average, and at most 0.04 eV (3%), and bound every complex a little too weakly.", "charges_and_bond_orders": "Charges, Wiberg's bond orders (both in intrinsic atomic orbitals) and frontier levels are ωB97M-V's in SMD. Atoms are numbered by their lines in that point's own structure, and angles are in degrees.", "free_energies": "A free energy adds to each method's energy the zero-point and thermal terms of a rigid rotor and harmonic oscillator, with Grimme's free-rotor entropy for soft modes, at 1 mol/L. Each state is the lowest arrangement that was found for it, with no symmetry number or entropy of conformers, so values are for one bond. Changes of conformer and of hydrogen bonds, the moves of protons away from an intermediate's centre or within the reactants' and products' complexes, and a metal's uptake of water are all taken to be fast.", "barriers_and_rates": "The barrier is the largest rise in free energy along the path, from the separate reactants, their complex, or any intermediate that is reached before that rise's top. B3LYP-D4, with estimated thermal terms, judges which minima off the path are so reached. But where such a minimum seemed deep enough to raise the barrier, and its way in lay within about 30 kJ/mol of that top, ωB97M-V at 25 °C settles it for all methods. Every method's barrier is along the path that is lowest by ωB97M-V, which needn't be its own lowest. Rates are Eyring's, with no tunnelling or recrossing. The continuum is that of pure water at 25 °C at every temperature, which is a rough stand-in for a hot or concentrated bath, and its own entropy is counted in the energy. Bringing molecules together costs a gas's entropy here, so a barrier from the separate reactants probably grows too fast with temperature, by roughly 15 kJ/mol in 100 K, and these rates give no reliable activation energy."}, "known_errors": "These calculations missed their check against measurements, in every method. On 31 measured rates of molecules in water, ωB97M-V's barriers are 13 kJ/mol (17%) off on average, which is over a hundredfold in rate. It orders 49 of 53 clearly different pairs of molecules' rates rightly, but its differences are about as far off as the measured ones are large. Against 19 etch rates of Si, Ge and their compounds, each taken as one site's barrier, it's 27 kJ/mol (30%) off, and orders only 16 of 21 clear pairs rightly, so it doesn't predict selectivities. Its 22 activation energies are 30 kJ/mol (51%) too low on average. No molecule tested an oxidation, fluoride's attack on Si, or any bond of Si or Ge but Si–O, and nothing tested HfO₂, ZrO₂, a low-k film or any III–V compound but AlN. For metals, ωB97M-V's barriers are 15 kJ/mol (29%) too low on average for eight exchanges on dissolved Al and Ga. Against nine etch rates of metals' oxides they are 44 (54%) too low, and order only 8 of 14 clear pairs rightly. In our own tests, three new searches in place of the one, with an earlier and less thorough way of following them up, moved 102 barriers by 4 kJ/mol (6%) on average, 13 of them by over 10, and by at most 26. Converging and vibrating the structures again in a triple-zeta basis on every atom moved 21 smaller cases' barriers by 1.2 kJ/mol (1.4%) on average, and by at most 4. The forces leave out the grid's response. Adding it, on a finer grid, moved 34 structures' free energies by 0.3 kJ/mol on average (0.4% of a typical barrier), and by at most 3.", "separate_reactants": {"about": "The zero of every level is the cluster alone at 1 mol/L, and the etchant together with its waters at 13.8 mol/L, which is pure water's 55.3 shared among such clusters, each in the continuum. Its metal has taken up no more water there, so the other levels include any that it then binds.", "cluster": {"centre": "In2", "centre's_charge": 1.38, "centre's_neighbours": [{"atoms": "In2–P5", "group": "PH₂, which leaves", "length_ang": 2.504, "bond_order": 0.9, "charge": -0.27}, {"atoms": "In2–O1", "group": "OH", "length_ang": 2.073, "bond_order": 0.56, "charge": -1.01, "hydrogen_bonds_accepted": 0, "angle_from_the_leaving_atom": 126}, {"atoms": "In2–O3", "group": "OH", "length_ang": 2.071, "bond_order": 0.56, "charge": -1.01, "hydrogen_bonds_accepted": 0, "angle_from_the_leaving_atom": 129}, {"atoms": "In2–O4", "group": "OH₂", "length_ang": 2.327, "bond_order": 0.24, "charge": -0.73, "hydrogen_bonds_accepted": 0, "angle_from_the_leaving_atom": 102}], "highest_filled_eV": -9.118, "lowest_empty_eV": 0.24}, "etchant_with_its_waters": {"molecules": "4 H₂O", "highest_filled_eV": -11.552}}, "mechanism": "hydrolysis, in which the metal's uptake of water isn't counted as a step of its own", "lowest_path_found": [{"point": "the reactants' complex", "molecules": "InH₈PO₄ + 3 H₂O", "free_energy_at_25_C_kJ_per_mol": {"ωB97M-V": -8.3, "PBE0-D3(BJ)": -10.5, "r²SCAN-D4": -18.9, "LC-ωPBE-D3(BJ)": -6.8, "CCSD(T)": -0.8, "ωB97M-V in C-PCM": -23.5}, "energy_without_thermal_terms_by_ωB97M-V_kJ_per_mol": -68.2, "centre": "In2", "centre's_charge": 1.34, "centre's_neighbours": [{"atoms": "In2–P5", "group": "PH₂, which leaves", "length_ang": 2.509, "bond_order": 0.91, "charge": -0.27}, {"atoms": "In2–O1", "group": "OH", "length_ang": 2.122, "bond_order": 0.45, "charge": -0.91, "hydrogen_bonds_accepted": 2, "angle_from_the_leaving_atom": 128}, {"atoms": "In2–O3", "group": "OH₂", "length_ang": 2.415, "bond_order": 0.22, "charge": -0.75, "hydrogen_bonds_accepted": 0, "angle_from_the_leaving_atom": 97}, {"atoms": "In2–O4", "group": "OH₂", "length_ang": 2.394, "bond_order": 0.23, "charge": -0.75, "hydrogen_bonds_accepted": 0, "angle_from_the_leaving_atom": 96}, {"atoms": "In2–O6", "group": "OH", "length_ang": 2.092, "bond_order": 0.51, "charge": -0.94, "hydrogen_bonds_accepted": 1, "angle_from_the_leaving_atom": 130}]}, {"point": "saddle 1", "what": "Between the two ends of its descents, H20 moves from O8 to P5.", "unstable_mode_per_cm": "1125i", "that_mode_mostly_changes": ["O8–H20", "P5–H20"], "free_energy_at_25_C_kJ_per_mol": {"ωB97M-V": 88.5, "PBE0-D3(BJ)": 67.5, "r²SCAN-D4": 62.0, "LC-ωPBE-D3(BJ)": 71.3, "CCSD(T)": 93.3, "ωB97M-V in C-PCM": 81.1}, "energy_without_thermal_terms_by_ωB97M-V_kJ_per_mol": 43.3, "centre": "In2", "centre's_charge": 1.45, "centre's_neighbours": [{"atoms": "In2–P5", "group": "PH₃, which leaves", "length_ang": 2.541, "bond_order": 0.69, "charge": -0.05}, {"atoms": "In2–O1", "group": "OH", "length_ang": 2.09, "bond_order": 0.51, "charge": -0.96, "hydrogen_bonds_accepted": 1, "angle_from_the_leaving_atom": 112}, {"atoms": "In2–O3", "group": "OH", "length_ang": 2.073, "bond_order": 0.58, "charge": -1.0, "hydrogen_bonds_accepted": 0, "angle_from_the_leaving_atom": 120}, {"atoms": "In2–O4", "group": "OH", "length_ang": 2.103, "bond_order": 0.49, "charge": -0.95, "hydrogen_bonds_accepted": 1, "angle_from_the_leaving_atom": 107}], "other_changing_bonds": [{"atoms": "P5–H20", "length_ang": 1.637, "bond_order": 0.6}, {"atoms": "O8–H20", "length_ang": 1.317, "bond_order": 0.33}]}, {"point": "intermediate 1", "what": "an intermediate with the bond whole, and no new group other than water on the metal", "molecules": "InH₈PO₄ + 3 H₂O", "free_energy_at_25_C_kJ_per_mol": {"ωB97M-V": 31.9, "PBE0-D3(BJ)": 33.9, "r²SCAN-D4": 20.9, "LC-ωPBE-D3(BJ)": 23.5, "CCSD(T)": 33.2, "ωB97M-V in C-PCM": 20.6}, "energy_without_thermal_terms_by_ωB97M-V_kJ_per_mol": -22.1, "centre": "In2", "centre's_charge": 1.49, "centre's_neighbours": [{"atoms": "In2–P5", "group": "PH₃, which leaves", "length_ang": 2.767, "bond_order": 0.44, "charge": 0.2}, {"atoms": "In2–O1", "group": "OH", "length_ang": 2.087, "bond_order": 0.52, "charge": -0.95, "hydrogen_bonds_accepted": 1, "angle_from_the_leaving_atom": 91}, {"atoms": "In2–O3", "group": "OH", "length_ang": 2.084, "bond_order": 0.52, "charge": -0.95, "hydrogen_bonds_accepted": 1, "angle_from_the_leaving_atom": 95}, {"atoms": "In2–O4", "group": "OH₂", "length_ang": 2.309, "bond_order": 0.26, "charge": -0.76, "hydrogen_bonds_accepted": 0, "angle_from_the_leaving_atom": 178}, {"atoms": "In2–O8", "group": "OH", "length_ang": 2.085, "bond_order": 0.53, "charge": -0.96, "hydrogen_bonds_accepted": 1, "angle_from_the_leaving_atom": 95}]}, {"point": "held point 1", "what": "No lower saddle was found for this part, in which In2–P5 breaks. In its place this is the structure relaxed with In2–P5 held apart, from which DFT falls to the bonded side when it's let go.", "force_left_on_that_bond_eV_per_ang": 0.11, "free_energy_at_25_C_kJ_per_mol": {"ωB97M-V": 34.0, "PBE0-D3(BJ)": 38.0, "r²SCAN-D4": 28.9, "LC-ωPBE-D3(BJ)": 28.9, "CCSD(T)": 37.4, "ωB97M-V in C-PCM": 25.5}, "energy_without_thermal_terms_by_ωB97M-V_kJ_per_mol": -6.3, "centre": "In2", "centre's_charge": 1.58, "centre's_neighbours": [{"atoms": "In2–P5", "group": "PH₃, which leaves", "length_ang": 3.636, "bond_order": 0.14, "charge": 0.09}, {"atoms": "In2–O1", "group": "OH", "length_ang": 2.047, "bond_order": 0.61, "charge": -0.99, "hydrogen_bonds_accepted": 0, "angle_from_the_leaving_atom": 81}, {"atoms": "In2–O3", "group": "OH", "length_ang": 2.061, "bond_order": 0.55, "charge": -0.94, "hydrogen_bonds_accepted": 1, "angle_from_the_leaving_atom": 79}, {"atoms": "In2–O4", "group": "OH₂", "length_ang": 2.212, "bond_order": 0.32, "charge": -0.75, "hydrogen_bonds_accepted": 0, "angle_from_the_leaving_atom": 172}, {"atoms": "In2–O8", "group": "OH", "length_ang": 2.062, "bond_order": 0.55, "charge": -0.94, "hydrogen_bonds_accepted": 1, "angle_from_the_leaving_atom": 83}]}, {"point": "the products' complex", "molecules": "InH₇O₅ + H₃P + 2 H₂O", "free_energy_at_25_C_kJ_per_mol": {"ωB97M-V": 22.6, "PBE0-D3(BJ)": 32.6, "r²SCAN-D4": 17.6, "LC-ωPBE-D3(BJ)": 20.0, "CCSD(T)": 24.9, "ωB97M-V in C-PCM": 12.6}, "energy_without_thermal_terms_by_ωB97M-V_kJ_per_mol": -20.2, "centre": "In2", "centre's_charge": 1.6, "centre's_neighbours": [{"atoms": "In2–P5", "group": "PH₃, which leaves", "length_ang": 4.569, "bond_order": 0, "charge": 0.06}, {"atoms": "In2–O1", "group": "OH", "length_ang": 2.085, "bond_order": 0.51, "charge": -0.95, "hydrogen_bonds_accepted": 1}, {"atoms": "In2–O3", "group": "OH", "length_ang": 2.082, "bond_order": 0.52, "charge": -0.95, "hydrogen_bonds_accepted": 1}, {"atoms": "In2–O4", "group": "OH₂", "length_ang": 2.302, "bond_order": 0.27, "charge": -0.74, "hydrogen_bonds_accepted": 0}, {"atoms": "In2–O7", "group": "OH", "length_ang": 2.06, "bond_order": 0.59, "charge": -1.01, "hydrogen_bonds_accepted": 0}, {"atoms": "In2–O8", "group": "OH₂", "length_ang": 2.323, "bond_order": 0.26, "charge": -0.74, "hydrogen_bonds_accepted": 0}]}], "barrier": {"at_25_C_kJ_per_mol": {"ωB97M-V": 96.8, "PBE0-D3(BJ)": 78.0, "r²SCAN-D4": 80.9, "LC-ωPBE-D3(BJ)": 78.1, "CCSD(T)": 94.2, "ωB97M-V in C-PCM": 104.6}, "range_over_the_methods_kJ_per_mol": 26.6, "that_range_as_percent_of_ωB97M-V's_barrier": 27, "by_ωB97M-V_it_runs": "from the reactants' complex to saddle 1", "its_parts_by_ωB97M-V_kJ_per_mol": {"energy_in_a_vacuum": 144.3, "the_continuum": -32.8, "zero_point_energy": -15.3, "thermal_enthalpy": -2.0, "minus_T_times_entropy": 2.6}, "the_same_rise_by_the_structures'_B3LYP-D4_kJ_per_mol": 80.3}, "rates": [{"celsius": 25, "barrier_by_ωB97M-V_kJ_per_mol": 96.8, "log10_of_the_rate_per_second_in_pure_water": {"ωB97M-V": -4.2, "PBE0-D3(BJ)": -0.9, "r²SCAN-D4": -1.4, "LC-ωPBE-D3(BJ)": -0.9, "CCSD(T)": -3.7, "ωB97M-V in C-PCM": -5.5}}, {"celsius": 80, "barrier_by_ωB97M-V_kJ_per_mol": 98.8, "log10_of_the_rate_per_second_in_pure_water": {"ωB97M-V": -1.7, "PBE0-D3(BJ)": 1.2, "r²SCAN-D4": 0.8, "LC-ωPBE-D3(BJ)": 0.8, "CCSD(T)": -2.5, "ωB97M-V in C-PCM": -2.7}}, {"celsius": 160, "barrier_by_ωB97M-V_kJ_per_mol": 113.8, "log10_of_the_rate_per_second_in_pure_water": {"ωB97M-V": -0.8, "PBE0-D3(BJ)": 1.8, "r²SCAN-D4": 2.4, "LC-ωPBE-D3(BJ)": 1.3, "CCSD(T)": -1.4, "ωB97M-V in C-PCM": 0.1}}], "net_reaction": {"about": "That bond's reaction with the neutral reagent, between separate molecules in the continuum with no explicit water, each at 1 mol/L but for water, which is pure. Against eight measured equilibria, ωB97M-V's net reactions are 28 kJ/mol (109%) too favourable for the four in which HF replaces a borate's OH, and 6 (47%) off on average for the rest.", "smiles": "O + [OH][In]([OH])(<-[OH2])[PH2] >> P + [OH][In]([OH])([OH])<-[OH2]", "free_energy_at_25_C_kJ_per_mol": {"ωB97M-V": 22.1, "PBE0-D3(BJ)": 33.1, "r²SCAN-D4": 24.9, "LC-ωPBE-D3(BJ)": 20.2, "CCSD(T)": 21.9, "ωB97M-V in C-PCM": 24.3}, "energy_without_thermal_terms_by_ωB97M-V_kJ_per_mol": 41.6}, "other_saddles_or_held_points": {"about": "These are the structures' own B3LYP-D4 energies, with no thermal terms, above the reactants' complex. None is on the paths above.", "list": [{"between": ["the reactants' complex", "the products' complex"], "is_a_saddle": true, "energy_kJ_per_mol": 168.3, "changing_bonds_ang": ["In–P 2.79", "P–H 1.62", "O–H 1.40"]}]}, "starts_in_the_search": 11100, "series": ["In(OH)₂(H₂O) bound to an element of group V, in which what changes is the group that leaves", "M(OH)₂(H₂O)–PH₂, in which what changes is the element M", "In(OH)₂(H₂O)–PH₂ with each etchant"], "structures_ang": {"the separate cluster": ["O -0.096 2.036 -0.997", "In -0.152 0.070 -0.342", "O -2.199 -0.235 -0.430", "O -0.206 0.541 1.936", "P 1.709 -1.598 -0.503", "H 0.818 2.290 -1.194", "H -2.398 -1.174 -0.298", "H -0.864 1.218 2.169", "H 0.638 0.872 2.288", "H 0.824 -2.685 -0.745", "H 1.926 -1.335 -1.884"], "the reactants' complex": ["O -0.967 -0.976 -0.420", "In -0.355 1.056 -0.387", "O -1.433 1.289 1.761", "O 1.042 0.514 -2.254", "P -1.471 3.019 -1.480", "O 1.419 0.978 0.720", "O 1.264 -2.068 -1.487", "O -1.590 -1.385 2.128", "O 2.832 -1.257 0.653", "H 0.382 -1.823 -1.097", "H 2.294 -0.412 0.741", "H 1.276 -0.444 -2.110", "H -2.330 1.648 1.665", "H -1.884 2.258 -2.608", "H -2.693 2.830 -0.778", "H 1.264 1.309 1.618", "H 2.658 -1.756 1.465", "H 1.887 -1.916 -0.737", "H -1.758 -1.082 -0.971", "H -0.827 -1.771 2.582", "H -1.341 -1.363 1.157", "H -1.553 0.354 2.078", "H 1.884 0.997 -2.237"], "saddle 1": ["O 1.981 -1.372 0.723", "In 1.412 -0.953 -1.244", "O 2.701 -1.971 -2.509", "O 1.905 1.091 -1.255", "P -1.103 -1.132 -1.561", "O -2.005 -0.354 2.400", "O 0.604 0.329 2.291", "O -2.266 0.995 0.106", "O 0.105 2.238 0.265", "H 1.809 -2.302 0.933", "H 2.217 -2.272 -3.293", "H 0.802 1.869 -0.371", "H -1.029 -0.155 2.452", "H -1.391 -1.098 -2.939", "H -1.512 -2.436 -1.222", "H 0.475 1.088 1.682", "H -2.390 0.028 3.203", "H -1.443 1.561 0.145", "H 1.112 -0.335 1.744", "H -1.866 0.026 -0.691", "H -2.291 0.535 0.997", "H 1.924 1.427 -2.165", "H 0.249 3.194 0.312"], "intermediate 1": ["O -1.921 -1.198 -1.019", "In -0.072 -0.404 -0.466", "O 0.826 1.303 -1.254", "O -1.206 1.090 0.881", "P 1.243 -2.156 -2.156", "O -3.510 -0.357 0.941", "O 2.091 2.541 0.760", "O 0.723 -1.210 1.285", "O 0.805 1.058 2.755", "H -2.122 -0.984 -1.942", "H 1.438 1.077 -1.970", "H -2.082 0.691 1.111", "H -0.680 1.180 1.713", "H 0.960 -2.045 -3.532", "H 2.652 -2.149 -2.186", "H -3.051 -0.715 0.127", "H -4.288 0.119 0.614", "H 1.825 3.472 0.731", "H 1.630 2.114 -0.019", "H 0.997 -3.528 -1.954", "H 1.528 -1.716 1.096", "H 1.313 1.652 2.155", "H 0.902 0.165 2.330"], "held point 1": ["O -2.239 -2.097 -0.794", "In -0.868 -0.665 -0.283", "O -0.405 0.953 -1.472", "O -2.026 0.562 1.147", "P 0.954 -2.308 -2.968", "O -0.343 2.166 2.273", "O 0.663 2.995 -0.133", "O 0.704 -1.342 0.868", "O 1.334 0.130 2.992", "H -2.759 -1.785 -1.551", "H 0.147 0.661 -2.214", "H -2.489 0.040 1.822", "H -1.413 1.213 1.645", "H 0.355 -2.526 -4.235", "H 2.248 -2.026 -3.478", "H 0.052 2.555 1.452", "H 0.328 1.509 2.589", "H 0.266 3.807 -0.482", "H 0.274 2.253 -0.681", "H 1.211 -3.678 -2.704", "H 0.590 -2.284 1.069", "H 2.283 0.319 2.935", "H 1.133 -0.454 2.205"], "the products' complex": ["O -0.828 -1.037 -0.306", "In 0.951 -0.300 0.491", "O 0.899 0.688 2.323", "O 0.712 1.768 -0.492", "P -1.335 1.309 -3.123", "O -1.236 -3.261 1.050", "O 2.725 -0.688 -0.483", "O 1.229 -2.339 1.569", "O -0.305 2.961 1.708", "H -1.491 -0.332 -0.359", "H 0.591 0.089 3.020", "H 0.282 2.366 0.178", "H 0.108 1.732 -1.266", "H -1.004 0.224 -3.974", "H -2.652 0.868 -2.836", "H -1.235 -2.437 0.477", "H -1.314 -4.006 0.435", "H 2.960 0.074 -1.034", "H 0.114 2.145 2.110", "H 1.941 -2.871 1.179", "H -1.704 2.200 -4.163", "H 0.201 3.711 2.054", "H 0.389 -2.863 1.441"]}, "run_times": ["search by a learned potential (OrbMol-v2) plus a model of solvation, 6 runs (11 to 23 atoms): 74 to 1,106 s each on 16 vCPUs (AMD EPYC, Intel Xeon).", "convergence of saddles, with the descents to their ends, by B3LYP-D4 in C-PCM water, in PySCF, 6 runs (23 atoms): 319 to 509 s each on 8 vCPUs (AMD EPYC, Intel Xeon).", "relaxation of the lowest candidates by B3LYP-D4 in C-PCM water, in PySCF, 6 runs (23 atoms): 241 to 600 s each on 8 vCPUs (AMD EPYC, Intel Xeon).", "vibrations by B3LYP-D4 in C-PCM water, in PySCF, 6 runs (23 atoms): 483 to 685 s each on 16 vCPUs (AMD EPYC, Intel Xeon).", "def2-TZVPD single points in PySCF, in four functionals in SMD water, and in ωB97M-V also in C-PCM and a vacuum, 13 runs (3 to 23 atoms): 18 to 707 s each on 4 vCPUs (AMD EPYC, Intel Xeon).", "relaxation of the lowest candidates by B3LYP-D4 in C-PCM water, in PySCF, 5 runs (3 to 12 atoms): 14 to 154 s each on 4 vCPUs (AMD EPYC, Intel Xeon).", "vibrations by B3LYP-D4 in C-PCM water, in PySCF, 5 runs (3 to 12 atoms): 7 to 235 s each on 4 vCPUs (AMD EPYC, Intel Xeon).", "search by a learned potential (OrbMol-v2) plus a model of solvation, 3 runs (3 to 10 atoms): 10 to 211 s each on 4 vCPUs (AMD EPYC)."]}